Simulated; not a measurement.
{"formula": "VO2", "space_group": "Pnma", "property": "a calculation that gave no result", "of": {"calculation": "a search for hops in a learned potential", "settings": {"ion": "O", "by": "interstitial"}}, "method": {"name": "a search for hops in a learned potential, for the crystal as relaxed in r²SCAN+U (U = 1 eV on V)", "program": "UPET 0.3.1, and the DFT code"}, "notes": ["The remaining notes are on the crystal's structure and ground state.", "A real form can lie above another if it is made at high pressure or temperature. DFT can also misrank two forms, as r²SCAN puts rutile above anatase, and hcp Co above bcc.", "r²SCAN+U can choose the wrong magnetic order, or give one to a crystal that really has none.", "A U can give moments to a compound with one d electron that really has none, as it does the metal SrVO₃, and VO₂, whose ions really pair."], "caution": "The crystal's structure or ground state is in some doubt; see the notes after the results.", "structure": {"cell": {"a": 9.379, "b": 2.85, "c": 4.795}, "sites": [["V", "4c", 0.1368, 0.25, 0.0767], ["O", "4c", 0.2691, 0.25, 0.3664], ["O", "4c", 0.4735, 0.25, 0.7109]], "relaxed_in": "r²SCAN+U (U = 1 eV on V)", "starting_structure": "a measured one from the Crystallography Open Database"}, "ground_state": {"method": "r²SCAN+U", "program": "dft", "energy_above_hull_meV_per_atom": 81, "magnetic_order": "ferromagnetic"}, "notes_on_the_results": {"notes": ["No barrier is given for interstitial O, since the search in the learned potential failed to reach the saddle of a hop that may decide the barrier. So DFT had no sound path to calculate. The search ran in the learned potential PET-OMat, in a supercell of 72 atoms that repeats every 9.6 Å, with the crystal's lattice held. The interstitial and its saddles were then relaxed again in a cell of 288 atoms (15.9 Å), whose energies are given. The interstitial can rest in several forms. Form A is a pair of O atoms 2.11 Å apart that share one O1 site. Form B, which is 0.20 eV higher, is at (0.21, 0.25, 0.46), with 3 V at 2.12 Å and 1 O at 1.47 Å. Form C, which is 0.20 eV higher, is at (0.33, 0.25, 0.26), with 3 V at 2.05 to 2.13 Å and 1 O at 1.47 Å. Form D, which is 0.25 eV higher, is at (0.16, 0.75, 0.40), with 3 V at 1.91 to 1.96 Å and 3 O at 2.06 to 2.15 Å. Energies are counted from the interstitial's lowest form. The interstitial's lowest hops are one from form A to form A, in which 3 atoms move together, by 1.59, 1.27 and 0.86 Å, with its saddle at 0.68 eV; one from form A to form C, of 1.27 Å in the ac plane, at 0.75 eV; one from form A to form B, of 0.86 Å in the ac plane, at 0.75 eV; one from form A to form B, in which 2 atoms move, but not in step, by 1.91 and 0.86 Å, at 0.75 eV; one from form C to form D, in which 2 atoms move together, by 1.74 and 0.76 Å, at 0.79 eV. Of 40 candidate hops, 11 were followed to a saddle, and 5 of those proved to be several hops in a row. As the potential relaxes them, without DFT, the hops that it followed to a saddle cross the crystal in the bc plane at 0.68 eV, which is at best an upper limit. That figure doesn't count as a value. Halfway along, and roughly relaxed by the potential in the smaller cell, one hop whose saddle wasn't reached lies at 0.39 eV. The search broke down there, so that is no result. Its band had its highest image at 1.24 eV when given up, which is no result either. Every barrier, place, length and energy here, but the perfect crystal's, comes from structures that the learned potential relaxed and DFT didn't. Fixed settings of the search for hops, unless a run says otherwise: BFGS relaxes the defect's forms to 0.015 eV/Å or for 150 steps, whichever comes first. Each hop is first relaxed halfway along, in up to 5 of the roomiest ways past the atoms in between. Only hops that may bear on a barrier, and a few more, get a band, by one of those ways. Another way gets one only if its middle lies below that band's top, so a lower way can be missed. A band starts with 5 to 9 images between its ends, and has springs of 1 eV/Å² and the improved tangent. FIRE moves it to 0.3 eV/Å or for 25 steps, and then, with its top image climbing and looser limits for the others, to 0.04 eV/Å or for 80 steps. A band that passes a resting place is split there. A top image that hasn't settled is then moved on its own, by BFGS. A hop is given up if its ends relax to other places, if over 0.12 eV/Å is left on its top image, or if an atom jumps over 2.2 Å between images. In a larger cell BFGS relaxes each form and saddle to 0.01 eV/Å or for 110 steps, with a saddle kept from moving along its unstable mode, or along its band if none is found. It counts as lost there if its fastest atom's distance to one of its 4 nearest neighbours changes by over 0.3 Å. Any band still running 120 minutes into the search is stopped, and so is any relaxation at 180 minutes. Fixed settings of the denser bands in PET-OMat: up to 12 hops that still have no saddle, and may decide the easiest path or the barrier that was asked for, get such bands from two starts, and keep the lower. Those have 7 to 35 images between their ends, whatever number the run has set, and springs of 5 eV/Å². FIRE moves them whole for up to 250 steps, and only then do their top images climb, by BFGS. They are given up 220 minutes into the search, and in this potential the search's other two limits on time are 180 minutes longer than usual. Within one search, any second potential only recalculates the energies, with no atom moved, and its figures aren't given here.", "The remaining notes are on the crystal's structure and ground state.", "Started from a learned potential's guess instead, DFT relaxes the crystal into another form, with space group Pnma and 10.74 Å³ per atom, which is 27 meV per atom lower.", "The crystal lies 81 meV per atom above another structure of this formula, one from our own calculations in space group P2_1/c.", "Another structure of this formula, a measured one (COD 3000344) in space group P2_1/c, lies 72 meV per atom below the crystal.", "The crystal comes out as a metal with its U, which suits insulators: a U favours moments, and an order of charges or orbitals that would open a gap can be missed."]}, "run_times": {"this_calculation": ["The learned potential PET-OMat, relaxations and nudged elastic bands for an interstitial's hops, then single points of the smaller cell in MACE-MPA-0 (73 atoms, at least 11 paths, minima and saddles relaxed again with 289 atoms): 4.1 h on 16 vCPUs (AMD EPYC)."]}}